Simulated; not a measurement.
{"formula": "Sc5Cu2Al4", "space_group": "Pbam", "property": "electric field gradients and quadrupole couplings", "method": {"name": "r²SCAN", "program": "dft", "known_error": "In our tests on 74 crystals, 83 quadrupole couplings of various elements lay typically 10% from the measured ones, and within 25% four times in five, though small ones can be far off."}, "notes": ["The gradients are for atoms at rest. Vzz is the tensor's principal value of largest size. A coupling is the size of eQVzz/h, for the isotope's tabulated quadrupole moment Q (Stone, IAEA, INDC(NDS)-0833, 2021). A site's number counts its element's sites in the structure's order."], "caution": "Some of these results are doubtful; see the notes after them.", "structure": {"cell": {"a": 7.371, "b": 16.61, "c": 3.265}, "sites": [["Sc", "2a", 0, 0, 0], ["Sc", "4g", 0.1246, 0.423, 0], ["Sc", "4g", 0.2344, 0.218, 0], ["Cu", "4h", 0.0236, 0.305, 0.5], ["Al", "4h", 0.0786, 0.8484, 0.5], ["Al", "4h", 0.2087, 0.5717, 0.5]], "relaxed_in": "r²SCAN", "starting_structure": "a guess, made by putting other elements into another crystal's structure, and relaxing or resizing it with learned potentials"}, "values": {"sites": {"Sc1": {"Vzz_1e21_V_per_m2": 0.79, "asymmetry": 0.75, "isotope": "45Sc", "quadrupole_coupling_size_MHz": 4.19, "highest_NQR_line_MHz": 0.844}, "Sc2": {"Vzz_1e21_V_per_m2": 0.97, "asymmetry": 0.86, "isotope": "45Sc", "quadrupole_coupling_size_MHz": 5.17, "highest_NQR_line_MHz": 1.02}, "Sc3": {"Vzz_1e21_V_per_m2": 2.91, "asymmetry": 0.04, "isotope": "45Sc", "quadrupole_coupling_size_MHz": 15.5, "highest_NQR_line_MHz": 3.32}, "Cu": {"Vzz_1e21_V_per_m2": 3.42, "asymmetry": 0.46, "Vzz_axis": "along c", "isotope": "63Cu", "quadrupole_coupling_size_MHz": 18.2, "highest_NQR_line_MHz": 9.41}, "Al1": {"Vzz_1e21_V_per_m2": -1.79, "asymmetry": 0.42, "isotope": "27Al", "quadrupole_coupling_size_MHz": 6.35, "highest_NQR_line_MHz": 1.84}, "Al2": {"Vzz_1e21_V_per_m2": -1.54, "asymmetry": 0.71, "isotope": "27Al", "quadrupole_coupling_size_MHz": 5.46, "highest_NQR_line_MHz": 1.52}}}, "ground_state": {"method": "r²SCAN", "program": "dft", "energy_above_hull_meV_per_atom": 0, "magnetic_order": "none"}, "notes_on_the_results": {"notes": ["By Löwdin's projections, Cu's d orbitals hold 9.65 electrons, and dxy + dx²−y² − (dxz + dyz)/2 − dz² is −0.02, with z along the axis of Vzz. These counts move charge from anions to cations, so they compare only between sites with like neighbours, and to about 0.03 electron. A positive imbalance makes Vzz more positive, but uneven p orbitals, which aren't counted, often outweigh it.", "At Sc1, Sc2, Sc3, Al1 and Al2, a coarser mesh of k-points may change the gradient by up to a quarter, or by 0.04 × 10²¹ V/m² where it is small.", "Where the asymmetry is near 1, Vzz's sign and axis say little."]}, "run_times": {"this_property": ["r²SCAN single point with electric field gradients, 2 runs (22 atoms): 20 s (220 k-points) and 34 s (504 k-points) on 16 vCPUs (AMD EPYC).", "r²SCAN single point (22 atoms, 220 k-points): 28 s on 16 vCPUs (AMD EPYC).", "Together these used 22 vCPU-minutes."]}}